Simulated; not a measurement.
{"compound": "Hf(C8H13O3)2(OiPr)2", "formula": "C22H40HfO8", "g_per_mol": 611.0, "ligands_with_charges_guessed_from_their_bond_lengths": {"C8H13O3": "CC([O-])=CC(=O)OC(C)(C)C, bound by 2 O", "OiPr": "CC(C)[O-], bound by 1 O"}, "crystal": "The start is a measured structure (at 213 K, Baunemann et al., 2004, doi:10.1039/b405015k; COD 7110323). As it's used here, it's in C2/c and is made of molecules, with 2 C22H40HfO8 in a primitive cell.", "method": "Plane-wave PAW DFT in VASP 6.6.1, at 520 eV, without spin–orbit coupling. rev-vdW-DF2 relaxed the crystal, with its cell and in its starting symmetry unless a mode at Γ proved clearly unstable, and the free molecule. r²SCAN-D4, r²SCAN+rVV10 and, in all but the dearest crystals, PBE0-D4 are single points on those structures. The compound is taken to stay this crystal and to evaporate whole: melting, other crystal forms, the loss of a ligand and decomposition weren't calculated, so a value doesn't show that it can be sublimed. Each molecule is in a cube that keeps it over 9 Å from its images, with a dipole correction. The crystal's k-mesh is 2×2×1 for its energies, in a primitive cell of 9.0×9.0×18.3 Å, and repeats over at least 10.5 Å for its relaxation. PBE0's exact exchange is cut off at 7 Å in both phases. No larger or smaller molecule was tried in the vapour. Every method shares rev-vdW-DF2's harmonic vibrations. The crystal has no thermal expansion or disorder, which overstates the entropy of sublimation and the pressure. The gas is ideal, with one conformer and any mirror image. Above its melting point the real pressure is the liquid's, which is lower. The vibrations come from finite differences, of 0.007 Å in the gas and 0.015 Å in the crystal, in a cell of 426 atoms at one k-point, with Phonopy and no dipole–dipole correction. Imaginary modes count as real, and none as under 8 cm⁻¹. By our own approximation, each group that can turn has a weak further spring, so that its entropy tends to a free rotor's and doesn't grow without limit.", "known_errors": ["In a check against measurements, rev-vdW-DF2 met our marks for enthalpies and temperatures, but missed our mark for changes between like compounds. They're mostly halides, carbonyls, cyclopentadienyls and β-diketonates, with no amide or alkoxide. Some vibrations, single points and gases' shapes were redone after its first scores.", "On 69 measured crystals the enthalpy's mean error was 13% in rev-vdW-DF2, 13% in r²SCAN-D4, 19% in r²SCAN+rVV10 and 11% in PBE0-D4, with biases of +8%, +3%, +17% and +3%. Part of that is the measurements', as two of one compound differ by 13% on average, in the 39 that have several. In rev-vdW-DF2 the change between 92 like pairs was off by 14 kJ/mol (81% of its mean size), with the right sign in 40 of the 53 changes of 10 kJ/mol or more.", "On 29, the kelvins at which a measured pressure is reached were off by 8%, 12%, 8% and 12%, in that order of methods, and the pressures by a mean 1.0, 1.6, 1.0 and 1.7 powers of ten. For the 16 metal-organics, hypothetical packings included, log10 of the calculated pressure over the measured one averaged +1.2, +1.9, +0.1 and +2.4, and 9 M(acac)3's entropies of sublimation were 12 to 20% too high, which r²SCAN+rVV10's high enthalpies offset.", "Hypothetical packings were off by 24% in 25 enthalpies and 15% in 6 temperatures, in rev-vdW-DF2. The worst temperature, ZrBr4's, was off by -44%.", "A second DFT program, our DFT code, repeated 44 early crystals' static energies on the same structures. It differed by a mean 1.5% in r²SCAN+rVV10, but was always lower in rev-vdW-DF2: by 4 to 7% for compounds with carbon, and by up to 18% for halides.", "In small crystals, 680 eV (six tested) or finer grids (five) moved the static energies by 0.6% at most. Another 3 Å on the least vacuum and the mesh's least repeat (eleven) moved them by up to 0.3%, or 2% in SbI3. A larger cell for the vibrations moved six crystals' entropies by up to 1.6%, and their lowest optical modes by up to 7%, but in 39 whose first cell had forces of over 0.04 eV/Å it moved the entropy by up to 6%, and in 17 of those a low mode by 10 to 58%. ", "For a random 30 early molecules of over 35 atoms, a longer search of the gas's shapes, from another seed, gained at most 0.6 kJ/mol (0.3% of the static energy). "], "spin": {"net_unpaired_electrons": "0", "about": "No other spin of the crystal's own molecule was calculated."}, "sublimation": [{"change": "Hf(C8H13O3)2(OiPr)2, crystal → Hf(C8H13O3)2(OiPr)2, gas", "static_energy_kJ_per_mol": {"rev-vdW-DF2": 141.9, "r²SCAN-D4": 122.2, "r²SCAN+rVV10": 144.3, "PBE0-D4": 119.3, "range": "25.0 kJ/mol, 19% of their mean size"}, "enthalpy_at_298_K_kJ_per_mol": {"rev-vdW-DF2": 138.4, "r²SCAN-D4": 118.6, "r²SCAN+rVV10": 140.8, "PBE0-D4": 115.8, "range": "25.0 kJ/mol, 19% of their mean size"}, "entropy_at_298_K_and_1_bar_J_per_mol_K": 276, "zero_point_change_kJ_per_mol": -2.9}], "vapour_pressure_over_the_crystal": {"°C": [25, 100, 150, 200], "log10_Pa": {"rev-vdW-DF2": [0.0], "r²SCAN-D4": [-1.4, 2.8, 4.7, 6.3], "r²SCAN+rVV10": [-5.2, -0.3, 2.0, 3.8], "PBE0-D4": [-0.9, 3.2, 5.1, 6.6]}, "K_at_which_it_is_133_Pa_(1_Torr)": {"rev-vdW-DF2": 419, "r²SCAN-D4": 358, "r²SCAN+rVV10": 426, "PBE0-D4": 350, "range": "76 K, 20% of their mean size"}}, "parts_of_the_first_static_energy_kJ_per_mol": {"parting_the_rigid_molecules_in_rev-vdW-DF2": 151.6, "their_relaxing_in_the_gas_in_rev-vdW-DF2": -9.7, "the_D4_term_of_r²SCAN-D4": 86.0, "the_D4_term_of_PBE0-D4": 136.2}, "in_rev-vdW-DF2": {"mean_bonds_Å": {"measured": {"Hf–O": 2.066}, "relaxed_crystal": {"Hf–O": 2.079}, "gas": {"Hf–O": 2.079}}, "crystal": {"density_g_per_cm3": 1.517, "short_contacts_between_molecules_Å": {"H···H": 2.19, "C···H": 2.78, "O···H": 2.64}, "lowest_optical_modes_at_Γ_cm-1": "14 18 28 29 34 34 37 39 39 40 46 52", "space_group": "C2/c", "hall_symbol": "-C 2yc", "cell_Å_and_degrees": [9.839, 15.095, 18.276, 90.0, 99.736, 90.0], "fractional_sites": "Hf 0.5000 0.2999 0.7500; O 0.5122 0.5319 0.8992; O 0.4707 0.4131 0.8220; O 0.2050 0.8259 0.7979; O 0.5509 0.2186 0.6772; C 0.0554 0.9623 0.8633; C 0.2011 0.9511 0.8766; C 0.2675 0.8859 0.8426; C 0.4223 0.8835 0.8541; C 0.5537 0.1575 0.5557; C 0.7683 0.2212 0.6321; C 0.7780 0.9845 0.9147; C 0.8143 0.0858 0.8086; C 0.3693 0.6392 0.9402; C 0.6332 0.1719 0.6341; C 0.8640 0.0590 0.8891; H 0.2622 0.9981 0.9137; H 0.4598 0.8151 0.8632; H 0.4690 0.9255 0.9007; H 0.4568 0.9075 0.8032; H 0.4586 0.1194 0.5566; H 0.6175 0.1218 0.5212; H 0.5250 0.2221 0.5293; H 0.3382 0.6799 0.6053; H 0.2474 0.7833 0.6005; H 0.3195 0.7377 0.6888; H 0.7633 0.9298 0.8747; H 0.6762 0.0114 0.9204; H 0.8279 0.9594 0.9693; H 0.7105 0.1151 0.8038; H 0.8096 0.0289 0.7708; H 0.3830 0.6366 0.7914; H 0.4044 0.6205 0.9985; H 0.4400 0.6894 0.9244; H 0.7661 0.1692 0.9352; H 0.6578 0.1064 0.6606"}, "gas": {"Hf(C8H13O3)2(OiPr)2": {"search": "The learned potential OrbMol-v2 relaxed 40 shaken starts, with any groups turned, and no other isomer tried. DFT relaxed the shape that it has in the crystal's start, and the potential's lowest. They ended within 0.3 kJ/mol.", "ligand_atoms_at_bonding_distance": "Hf has 6 O", "dipole_D": 3.87, "symmetry_within_0.3_Å": {"symmetry_number": 2, "is_chiral": true}, "lowest_modes_cm-1": "14 18 19 26 34 37 37 41 42 46 49 57", "structure_Å": "Hf -1.079 -0.136 -0.101; O 2.075 2.980 -0.155; O 2.681 -2.379 0.602; O 0.516 1.356 -0.462; O 0.741 -1.197 0.581; O -0.954 0.765 1.784; O -0.391 -0.935 -1.911; O -2.160 -1.626 0.473; O -2.369 1.053 -0.899; C 1.073 2.200 0.298; C 1.618 -1.859 -0.045; C 0.738 2.433 1.660; C 1.607 -2.136 -1.440; C -0.247 1.714 2.322; C 0.614 -1.668 -2.287; C -0.558 1.997 3.766; C 0.653 -1.985 -3.757; C -1.685 -3.977 0.625; C -2.586 -2.662 2.597; C -2.470 3.452 -1.016; C -2.641 2.001 -3.089; C 1.581 3.100 -2.582; C 3.265 1.434 -1.660; C 3.720 3.903 -1.541; C 1.795 -2.673 2.900; C 3.156 -0.623 2.264; C 4.220 -2.899 2.288; C -2.581 -2.825 1.079; C -2.955 2.125 -1.599; C 2.643 2.822 -1.520; C 2.933 -2.117 2.044; H 1.294 3.203 2.191; H 2.423 -2.733 -1.842; H -1.622 2.263 3.862; H 0.059 2.805 4.177; H -0.404 1.080 4.356; H -0.277 -2.503 -4.040; H 1.515 -2.606 -4.029; H 0.681 -1.045 -4.330; H -1.680 -4.048 -0.473; H -2.037 -4.936 1.038; H -0.651 -3.807 0.966; H -2.967 -3.571 3.089; H -1.563 -2.468 2.958; H -3.220 -1.811 2.889; H -2.684 3.496 0.062; H -2.965 4.304 -1.508; H -1.381 3.550 -1.157; H -3.137 2.800 -3.663; H -1.554 2.074 -3.252; H -2.980 1.028 -3.472; H 0.832 2.300 -2.625; H 2.071 3.180 -3.565; H 1.075 4.056 -2.376; H 3.823 1.383 -2.608; H 2.505 0.644 -1.662; H 3.974 1.249 -0.838; H 3.273 4.897 -1.396; H 4.456 3.731 -0.742; H 4.242 3.890 -2.509; H 0.877 -2.084 2.786; H 2.101 -2.652 3.957; H 1.587 -3.719 2.627; H 3.500 -0.458 3.297; H 2.237 -0.044 2.108; H 3.936 -0.249 1.582; H 4.066 -3.970 2.086; H 5.024 -2.532 1.634; H 4.536 -2.781 3.335; H -3.619 -3.029 0.741; H -4.055 2.059 -1.463"}}}, "doubts": ["Some of these results are doubtful; see the notes after them."], "notes_on_the_results": {"doubts": ["Free Hf(C8H13O3)2(OiPr)2 has 1 mode under 15 cm⁻¹ in size. Unless it's only a group's turning, such a mode swings too far in the harmonic model, and each may overstate the pressure two to four times."]}, "run_times": ["r²SCAN single point on a molecule, to choose its spin, in VASP (71 atoms): 61 s on 32 vCPUs (AMD EPYC).", "rev-vdW-DF2 relaxation of a crystal and its cell in VASP (142 atoms): 2,304 s on 16 vCPUs (AMD EPYC).", "rev-vdW-DF2 force constants of a crystal by finite differences in VASP, 27 runs (426 atoms): 2,575 to 6,494 s each on 32 vCPUs (AMD EPYC, Intel Xeon).", "phonons and free energies from the force constants, in Phonopy (142 atoms): 5 s on 4 vCPUs (Intel Xeon).", "single points on a crystal, up to r²SCAN+rVV10, in VASP (142 atoms): 1,349 s on 16 vCPUs (Intel Xeon).", "single points on a crystal, up to PBE0, in VASP (142 atoms): 11,174 s on 16 vCPUs (Intel Xeon).", "rev-vdW-DF2 single point on a molecule in its crystal's shape, in VASP (71 atoms): 109 s on 32 vCPUs (AMD EPYC).", "a search of a molecule's shapes, with the learned potential OrbMol-v2 (71 atoms): 238 s on 8 vCPUs (Intel Xeon).", "rev-vdW-DF2 relaxation of a molecule in VASP, 2 runs (71 atoms): 1,109 to 1,841 s each on 32 vCPUs (AMD EPYC).", "rev-vdW-DF2 force constants of a molecule by finite differences in VASP, 8 runs (71 atoms): 1,200 to 2,669 s each on 32 vCPUs (AMD EPYC).", "single points on a molecule, up to r²SCAN+rVV10, in VASP (71 atoms): 497 s on 32 vCPUs (Intel Xeon).", "single points on a molecule, up to PBE0, in VASP (71 atoms): 1,177 s on 32 vCPUs (AMD EPYC)."]}